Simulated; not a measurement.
{"material": "amorphous SiO₂/largely crystalline HfO₂ with an oxide layer of 75% Ti and 25% Nb", "family": "dipole layers between amorphous silica and largely crystalline hafnia", "design": {"dopant": "Ti", "codopant": "Nb", "share": 25}, "added_cations_1e14_per_cm2": {"Nb": 1.81, "Ti": 5.44}, "method": "Learned potentials made this structure. NEP89 quenched the two films, and PET-MAD relaxed them, and then, with every mass set to 25 u, melted the middle of the stack at 5000 K, held it at 3200 K for 4.5 ps, cooled it to 1400 K in 9 ps and then to 100 K, and relaxed it. r²SCAN at 500 eV (PAW, Γ point, dipole correction) then relaxed it for up to 12 steps, towards 0.12 eV/Å. Atoms tagged 0 stayed where the potentials put them, and those tagged 2 moved as one body. The undoped stacks' and crystalline oxides' values were calculated beforehand in the DFT code, with the same PAW files. A threshold shift is the vacuum step of a blank, which is the same stack with a layer of HfO₂, less this stack's.", "check_against_measurements": "This method missed its check: for six elements, differences between mean shifts were 0.32 V off, where 0.25 was allowed and predicting no change gives 0.44. That supports a large change's direction, and not its size. The other quantities are unchecked. No measured shift was compared for Nb. Measured with Ti alone, in other stacks: about +0.25 V for 1 nm of its oxide (Maeng et al., Applied Physics Letters 96, 082905, 2010).", "limits": "There is no silicon channel, gate metal or fixed charge, and the layer was put at the interface by hand. The potentials have no explicit long-range electrostatics. PET-MAD's energies favour large dipoles more than r²SCAN's do, so it probably exaggerates differences between layers. The slab's free faces can set its gap. The melt's height is fixed by an assumed volume for each oxide, which the added thickness mostly repeats.", "note": "This is one small glass. Its step scatters from glass to glass by 0.6 to 1.2 V, depending on the layer, so only the mean of many is a prediction. A state's shares are as the DFT code divides it among the atoms, and another division would give other shares.", "zero_of_the_shifts": "The blank only adds HfO₂ to HfO₂, which should shift nothing, yet its vacuum step lies 0.26 ± 0.05 V from that of the stack with no layer, for an unknown cause. So the zero of these shifts is unsure by about that much, and those from the blank were mostly more negative than the measured ones. This layer's mean shift is negative from the blank and positive from the stack with no layer, so the calculation doesn't show which way it moves a threshold.", "threshold_shift_of_all_cells_V": {"mean": -0.107, "standard_error": 0.066, "cells": 125, "mean_from_the_stack_with_no_layer": 0.155}, "r2SCAN": {"vacuum_step_hafnia_less_silica_eV": -2.367, "slab_gap_eV": 1.863, "highest_filled_state_shares": {"O": 0.95, "Si": 0.05, "Hf": 0.0, "Ti": 0.0, "Nb": 0.0}, "lowest_empty_state_shares": {"O": 0.22, "Si": 0.0, "Hf": 0.02, "Ti": 0.72, "Nb": 0.03}, "threshold_shift_V": 1.015, "largest_force_left_eV_per_angstrom": 1.103, "dopants": {"Nb": {"effective_coordination_number": 4.8, "oxygen_bond_angstrom": 1.938, "share_of_its_oxygens_on_Si": 0.1, "share_of_its_oxygens_on_Hf": 0.7}, "Ti": {"effective_coordination_number": 4.24, "oxygen_bond_angstrom": 1.87, "share_of_its_oxygens_on_Si": 0.32, "share_of_its_oxygens_on_Hf": 0.5}}, "Si_O_Si_bridges": 45, "oxygens_on_one_Si": 7, "O_O_bonds": 0}, "structure_from_the_learned_potentials": {"cell_angstrom": [10.5, 10.5, 29.0], "elements": "O O O O Si O O Si O Si O Si O O O O O Si Si O O Si Si Si O Si O O O Si O O O Si Si O O O Si O Si O O Si O Si O O Si O O O O O Si O O O O O O Si O Si Si O O O Si O O Si O O Hf O O O O O Hf O Hf Hf O O O Hf Hf O Hf Hf O O Hf Hf O O O O O O O O O Hf O O Hf Hf O O O O O O O Hf O O O Hf Hf Hf O Hf Hf O O O Hf O O O Hf O O O Hf O Hf O Hf O Ti O O O O O O O O O O Ti Nb O O Ti O Ti O O O O Nb Ti Ti", "tags": "1110101011001110101010100111111101010000011100000000000110011100111100011122121222121121222221111111221212212122121121211121112222122112211121221111111111111111111111111", "positions_angstrom": [[0.634, 4.859, 10.971], [7.781, 8.128, 9.995], [9.721, 2.313, 12.174], [5.884, 2.443, 5.653], [0.702, 2.016, 11.654], [0.564, 1.267, 5.568], [7.288, 2.738, 12.544], [8.22, 1.629, 8.453], [8.865, 5.915, 9.221], [4.192, 5.077, 10.45], [4.979, 0.571, 7.418], [3.121, 4.092, 7.835], [3.665, 9.892, 13.016], [0.857, 9.466, 9.915], [1.108, 8.464, 12.441], [8.508, 2.124, 5.413], [9.356, 9.559, 11.599], [9.2, 8.319, 6.03], [1.404, 8.088, 9.19], [8.0, 7.351, 5.424], [5.596, 1.032, 9.958], [5.835, 0.018, 8.671], [8.46, 8.204, 11.482], [1.862, 1.843, 8.93], [3.276, 1.653, 5.784], [4.406, 7.707, 9.243], [8.291, 2.11, 10.003], [3.217, 4.961, 9.17], [1.708, 3.08, 12.372], [1.71, 4.701, 12.122], [8.732, 4.547, 11.162], [0.53, 6.878, 9.707], [7.012, 6.582, 7.701], [9.85, 5.784, 10.523], [3.934, 6.487, 6.322], [2.942, 8.083, 9.783], [9.583, 1.3, 7.65], [5.411, 6.386, 5.628], [4.66, 1.943, 6.602], [0.157, 7.94, 5.381], [6.974, 6.236, 6.1], [1.079, 0.505, 12.106], [3.189, 1.871, 9.837], [8.468, 2.999, 11.384], [1.915, 0.639, 7.838], [9.534, 1.0, 6.046], [1.792, 3.168, 7.967], [2.84, 7.321, 5.463], [8.152, 7.243, 8.661], [7.395, 0.229, 8.265], [2.162, 9.77, 5.577], [4.149, 7.168, 7.764], [7.429, 4.682, 5.781], [3.195, 5.057, 6.548], [1.643, 8.293, 5.96], [5.051, 3.683, 10.53], [4.996, 6.492, 10.206], [9.048, 9.944, 5.779], [7.467, 2.858, 7.695], [9.465, 6.937, 11.711], [3.22, 5.142, 11.743], [4.012, 0.92, 13.483], [4.41, 3.12, 7.692], [1.981, 0.748, 6.193], [4.578, 2.107, 10.622], [0.678, 1.959, 10.02], [5.378, 9.02, 9.099], [6.759, 6.502, 15.123], [7.337, 3.072, 6.087], [9.196, 7.953, 7.633], [1.437, 8.235, 7.557], [0.484, 9.64, 11.47], [5.784, 8.542, 18.007], [0.502, 8.357, 19.863], [2.332, 0.397, 23.191], [0.579, 6.796, 23.616], [7.762, 1.089, 15.449], [2.335, 9.644, 21.607], [7.898, 3.131, 19.909], [5.832, 9.651, 21.604], [9.331, 0.398, 23.189], [5.832, 7.124, 21.804], [9.622, 9.946, 19.477], [5.832, 0.401, 23.188], [7.641, 8.936, 19.73], [6.058, 3.242, 17.482], [5.832, 1.874, 21.798], [9.295, 10.348, 16.07], [7.583, 8.238, 22.087], [7.582, 4.355, 23.561], [5.832, 5.65, 23.192], [0.583, 2.983, 22.089], [4.083, 4.354, 23.564], [1.293, 5.669, 13.424], [4.271, 7.054, 18.089], [9.554, 4.803, 15.844], [8.973, 3.752, 17.707], [3.402, 5.713, 19.138], [2.931, 1.382, 14.617], [9.163, 6.439, 17.125], [0.582, 4.353, 23.561], [9.332, 7.119, 21.795], [7.502, 8.992, 15.925], [7.585, 6.798, 23.614], [6.292, 1.218, 19.128], [7.583, 2.988, 22.087], [2.332, 7.116, 21.801], [0.534, 0.804, 16.055], [4.081, 8.236, 22.091], [9.408, 4.664, 19.539], [7.582, 9.605, 23.562], [0.58, 9.603, 23.558], [2.607, 2.776, 17.523], [2.332, 1.866, 21.8], [2.384, 8.167, 17.912], [4.113, 8.405, 19.962], [4.08, 6.796, 23.619], [0.538, 7.208, 17.85], [9.333, 1.869, 21.8], [3.833, 0.312, 19.098], [3.908, 3.021, 19.885], [2.27, 4.136, 19.433], [4.081, 2.987, 22.089], [5.981, 4.929, 16.021], [0.828, 0.381, 19.37], [2.294, 9.562, 19.489], [2.332, 5.647, 23.193], [5.831, 4.402, 21.606], [4.081, 1.546, 23.615], [4.083, 9.605, 23.564], [4.415, 2.043, 18.188], [7.581, 1.548, 23.613], [9.33, 9.647, 21.604], [4.066, 5.907, 16.375], [5.675, 9.811, 19.519], [9.333, 4.396, 21.603], [0.582, 1.544, 23.619], [8.238, 6.257, 19.582], [7.624, 7.412, 18.14], [1.087, 5.854, 16.369], [9.332, 5.649, 23.187], [0.296, 3.346, 15.445], [0.583, 8.233, 22.086], [2.334, 4.395, 21.608], [1.712, 2.248, 15.768], [5.56, 0.848, 14.149], [9.669, 8.887, 17.698], [5.438, 3.499, 14.71], [8.734, 0.783, 18.051], [0.507, 3.297, 19.995], [7.807, 3.965, 15.301], [0.644, 5.652, 19.063], [4.638, 8.971, 15.352], [9.375, 6.357, 14.426], [2.733, 3.955, 14.993], [0.346, 7.543, 13.791], [7.629, 2.373, 18.252], [1.75, 7.898, 14.938], [3.781, 6.754, 13.878], [6.867, 2.516, 14.278], [5.221, 0.67, 16.866], [5.976, 10.225, 15.636], [9.698, 8.865, 14.613], [6.155, 6.063, 17.809], [7.494, 8.167, 12.815], [4.27, 1.829, 12.185], [2.58, 5.703, 15.069], [3.403, 8.48, 14.137], [7.971, 7.674, 14.515]]}, "structure_after_r2SCAN": {"cell_angstrom": [10.5, 10.5, 29.0], "elements": "O O O O Si O O Si O Si O Si O O O O O Si Si O O Si Si Si O Si O O O Si O O O Si Si O O O Si O Si O O Si O Si O O Si O O O O O Si O O O O O O Si O Si Si O O O Si O O Si O O Hf O O O O O Hf O Hf Hf O O O Hf Hf O Hf Hf O O Hf Hf O O O O O O O O O Hf O O Hf Hf O O O O O O O Hf O O O Hf Hf Hf O Hf Hf O O O Hf O O O Hf O O O Hf O Hf O Hf O Ti O O O O O O O O O O Ti Nb O O Ti O Ti O O O O Nb Ti Ti", "tags": "1110101011001110101010100111111101010000011100000000000110011100111100011122121222121121222221111111221212212122121121211121112222122112211121221111111111111111111111111", "positions_angstrom": [[0.744, 4.747, 10.872], [7.798, 8.056, 10.057], [9.758, 2.247, 12.187], [5.884, 2.443, 5.653], [0.73, 1.906, 11.649], [0.564, 1.267, 5.568], [7.344, 2.756, 12.434], [8.22, 1.629, 8.453], [8.924, 5.918, 9.171], [4.298, 5.05, 10.372], [4.979, 0.571, 7.418], [3.121, 4.092, 7.835], [4.04, 9.763, 12.741], [0.778, 9.384, 9.877], [1.252, 8.349, 12.288], [8.508, 2.124, 5.413], [9.387, 9.441, 11.696], [9.2, 8.319, 6.03], [1.439, 8.052, 9.163], [8.0, 7.351, 5.424], [5.616, 1.017, 9.942], [5.835, 0.018, 8.671], [8.542, 8.055, 11.511], [1.862, 1.843, 8.93], [3.276, 1.653, 5.784], [4.422, 7.718, 9.23], [8.34, 2.054, 10.0], [3.258, 4.973, 9.151], [1.77, 2.947, 12.336], [1.828, 4.544, 11.999], [8.862, 4.492, 11.075], [0.658, 6.766, 9.633], [7.012, 6.582, 7.701], [9.97, 5.722, 10.416], [3.934, 6.487, 6.322], [2.967, 8.126, 9.781], [9.583, 1.3, 7.65], [5.411, 6.386, 5.628], [4.66, 1.943, 6.602], [0.157, 7.94, 5.381], [6.974, 6.236, 6.1], [1.087, 0.395, 12.112], [3.194, 1.921, 9.85], [8.558, 2.97, 11.329], [1.915, 0.639, 7.838], [9.534, 1.0, 6.046], [1.792, 3.168, 7.967], [2.84, 7.321, 5.463], [8.152, 7.243, 8.661], [7.395, 0.229, 8.265], [2.162, 9.77, 5.577], [4.149, 7.168, 7.764], [7.429, 4.682, 5.781], [3.195, 5.057, 6.548], [1.643, 8.293, 5.96], [5.184, 3.678, 10.393], [5.026, 6.508, 10.198], [9.048, 9.944, 5.779], [7.467, 2.858, 7.695], [9.608, 6.842, 11.63], [3.349, 4.948, 11.673], [4.375, 0.765, 13.289], [4.41, 3.12, 7.692], [1.981, 0.748, 6.193], [4.635, 2.138, 10.549], [0.682, 1.874, 10.023], [5.412, 9.011, 9.088], [7.506, 6.376, 15.821], [7.337, 3.072, 6.087], [9.196, 7.953, 7.633], [1.437, 8.235, 7.557], [0.497, 9.543, 11.444], [6.168, 8.12, 17.719], [0.956, 7.896, 19.616], [2.774, -0.117, 22.916], [1.022, 6.282, 23.34], [8.049, 1.061, 15.622], [2.778, 9.13, 21.332], [8.33, 2.593, 19.59], [6.275, 9.137, 21.328], [9.773, -0.116, 22.914], [6.275, 6.61, 21.529], [10.072, 9.495, 19.221], [6.274, -0.113, 22.913], [8.092, 8.442, 19.407], [6.428, 2.893, 17.281], [6.274, 1.36, 21.523], [9.738, 10.137, 15.965], [8.025, 7.724, 21.812], [8.025, 3.842, 23.285], [6.274, 5.136, 22.917], [1.026, 2.469, 21.814], [4.526, 3.841, 23.289], [1.53, 5.534, 13.305], [4.606, 6.69, 17.937], [9.936, 4.608, 15.618], [9.326, 3.389, 17.396], [3.652, 5.322, 18.863], [3.337, 1.139, 14.481], [9.687, 6.079, 17.062], [1.024, 3.839, 23.285], [9.775, 6.605, 21.519], [7.918, 8.963, 15.748], [8.028, 6.284, 23.339], [6.732, 0.714, 18.671], [8.025, 2.474, 21.811], [2.774, 6.602, 21.526], [0.929, 0.639, 15.805], [4.523, 7.722, 21.816], [9.808, 4.194, 19.273], [8.025, 9.092, 23.287], [1.023, 9.089, 23.283], [3.022, 2.462, 17.292], [2.774, 1.352, 21.524], [2.832, 7.855, 17.663], [4.554, 7.954, 19.71], [4.522, 6.282, 23.344], [1.002, 6.836, 17.686], [9.776, 1.356, 21.524], [4.301, -0.09, 18.924], [4.322, 2.594, 19.652], [2.641, 3.676, 19.168], [4.524, 2.473, 21.814], [6.373, 4.643, 16.037], [1.265, -0.046, 19.199], [2.75, 9.19, 19.248], [2.774, 5.133, 22.918], [6.274, 3.888, 21.33], [4.524, 1.032, 23.34], [4.526, 9.091, 23.289], [4.826, 1.654, 17.961], [8.023, 1.034, 23.338], [9.772, 9.133, 21.329], [4.543, 5.701, 16.092], [6.139, 9.36, 19.246], [9.775, 3.882, 21.328], [1.024, 1.031, 23.343], [8.567, 5.716, 19.356], [7.911, 6.851, 17.883], [1.545, 5.698, 16.073], [9.774, 5.135, 22.911], [0.698, 3.181, 15.265], [1.025, 7.719, 21.811], [2.777, 3.881, 21.333], [2.115, 2.054, 15.55], [5.963, 0.684, 13.89], [10.3, 8.614, 17.382], [5.729, 3.302, 14.682], [9.265, 0.394, 17.892], [0.916, 2.801, 19.728], [8.132, 3.846, 15.065], [1.034, 5.16, 18.804], [5.211, 8.678, 14.954], [9.71, 6.203, 14.302], [3.12, 3.766, 14.698], [0.743, 7.366, 13.67], [8.066, 1.95, 17.865], [2.258, 7.768, 14.66], [4.199, 6.529, 13.553], [7.156, 2.402, 14.175], [5.307, 0.346, 16.496], [6.357, 10.064, 15.375], [10.042, 8.631, 14.513], [6.356, 5.533, 17.92], [7.652, 7.911, 12.908], [4.44, 1.852, 12.127], [3.044, 5.512, 14.793], [3.887, 8.287, 13.826], [8.376, 7.528, 14.547]]}, "run_times": ["melt and quench of 2 cells with the learned potential PET-MAD, 64 runs (169 atoms): 2,472 to 5,498 s each on 4 vCPUs (AMD EPYC, Intel Xeon).", "r²SCAN relaxation, 127 runs (169 atoms): 113 to 826 s each on 16 vCPUs (AMD EPYC, Intel Xeon).", "HSE06 single point, 4 runs (169 atoms): 507 to 950 s each on 16 vCPUs (AMD EPYC, Intel Xeon)."]}